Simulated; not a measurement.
{"formula": "FrPmSe2", "space_group": "R-3m", "property": "refractive index and optical absorption", "method": {"name": "r²SCAN+rVV10 by independent particles, moved to HSE06's gap, without excitons, local fields, phonons or spin–orbit coupling", "program": "our DFT code", "known_error": "We have no test with 4f electrons held in the core, and in our tests on 54 other crystals with direct gaps over 1.2 eV, it missed the refractive index measured below the gap by 3% on average."}, "notes": ["The 4f electrons of Pm are held in the core, so every transition from or to them is missing, and the real crystal can absorb light below these onsets.", "The onsets share the error of HSE06's gap. In our tests on six semiconductors with 4f electrons in the core, HSE06's gap was narrower than the measured one, mostly an edge of absorption, by 0.35 eV on average and by up to 0.6.", "Coordinates of k are in the reciprocal axes of the conventional cell.", "The remaining notes are on the crystal's structure and ground state.", "Nearly all the compounds of Fr from which the hull is built are copies of like elements' compounds, so a missing competing phase is likelier than usual.", "Pm is calculated as trivalent, with its 4f electrons held in the core, so their moment and levels are left out. Its PAW file is pslibrary's, regenerated with an added f projector that was set by agreement with VASP.", "The gap in r²SCAN+rVV10 is usually too narrow, but the 4f levels that are left out, above all Pr's and Tb's, can really lie inside a wide gap, and make the real one narrower still.", "With spin–orbit coupling a gap in r²SCAN+rVV10 is usually too narrow, so it needn't be nearer the real one than the gap without.", "The ground state's values with spin–orbit coupling are our DFT code's without it, plus the changes that VASP finds in r²SCAN, since our DFT code can't add it with our PAW files that hold 4f electrons in the core."], "caution": "Some of these results are doubtful; see the notes after them.", "values": {"refractive_index_at_long_wavelengths": 2.31, "electronic_permittivity": 5.34, "refractive_index_at_589_nm": 2.47, "refractive_index_at_589_nm_by_polarisation": {"across c": 2.5, "along c": 2.41}, "birefringence_at_long_wavelengths": 0.066, "birefringence_at_589_nm": 0.088, "abbe_number": null, "onset_of_direct_absorption_at_1_per_μm_eV": 3.11, "onset_above_band_gap_eV": 0.56, "onset_of_direct_absorption_at_10_per_μm_eV": 3.25, "direct_absorption_at_589_nm_per_μm": 0, "efficiency_of_an_ideal_solar_cell_0.5_μm_thick_by_direct_absorption_percent": 2.6}, "structure": {"cell": {"a": 4.328, "c": 25.507}, "sites": [["Fr", "3a", 0, 0, 0], ["Pm", "3b", 0, 0, 0.5], ["Se", "6c", 0, 0, 0.229]], "relaxed_in": "r²SCAN+rVV10", "starting_structure": "a guess, made by putting other elements into another crystal's structure, with its cell estimated from like compounds, by learned potentials and a fit to DFT's volumes"}, "ground_state": {"method": "r²SCAN+rVV10", "program": "our DFT code", "energy_above_hull_meV_per_atom": 0, "magnetic_order_without_4f_moments": "none"}, "notes_on_the_results": {"notes": ["Every transition is moved up by 0.53 eV, which makes the least direct gap 3.11 eV, as in HSE06. The band gap in HSE06 is 2.55 eV, and without phonons nothing is absorbed between the two.", "The transition across r²SCAN+rVV10's least direct gap, at the zone-boundary point k = (0, 0.5, 1), is allowed: its Kane energy 2|p|²/m is 1.29 eV, as a mean over polarisations (0.56 across c and 2.8 along c). Another strong transition lies only 0.04 eV higher, and isn't counted.", "The polarisations' onsets lie close together: their spread, from where one reaches 1 per μm to where all do, is 0.02 eV.", "Up to 10 eV, the mean ε₂, smoothed by 0.1 eV, has peaks of 6.7 at 3.9 eV and 9.4 at 6.8 eV.", "The mean index rises by 0.1520 from 656 to 486 nm, for an Abbe number of 9.7, which doesn't count, since with phonons the crystal would absorb some of that light across its indirect gap.", "Sunlight (AM1.5G) offers 5.7 mA/cm² above the band gap of 2.55 eV, of which a film 500 nm thick on a mirror, with no reflection at its front, absorbs 1.3 by direct transitions. With only the radiative loss of a perfect absorber with that gap, a film's efficiency would be 2.6%. With so indirect a gap a real film also absorbs with a phonon's help, as silicon does, and could be far more efficient.", "Spin–orbit coupling, which is left out, narrows the least direct gap by an estimated 0.19 eV, and may move the onsets by as much.", "The remaining notes are on the crystal's structure and ground state.", "The ground state's band edges weren't searched for again with spin–orbit coupling, so its gap with that may be too wide."]}, "run_times": {"this_property": ["Our DFT code, HSE06 single point with band energies (4 atoms, 81 k-points, bands at 3 k-points): 1.8 min on 16 vCPUs (Intel Xeon).", "Our DFT code, r²SCAN+rVV10 single point with independent-particle optics, 2 runs (4 atoms, 196 k-points): 24 s (1 k-point for the optics, 16 empty bands) and 4.8 min (30 empty bands, k·p interpolation between the k-points) on 4 vCPUs (Intel Xeon).", "Together these used 49 vCPU-minutes."]}}